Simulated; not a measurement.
{"formula": "VPt3", "space_group": "Pmmn", "property": "magnetic ground state among collinear orders", "method": {"name": "r²SCAN", "program": "dft", "known_error": "On metals of V to Ni other than oxides and halides in our tests, it told rightly whether a magnet has a net moment or is an antiferromagnet in 82 of 96, made strong magnets' net moments 14% too large on average, and gave moments to 13 of 22 that have no magnetic order. Its competing phases and elements may have used any of our builds. Put on one zero, their energies agreed within 0.13 meV per atom in nine of ten, but about one magnetic run in fifty ended in another state."}, "notes": ["The moments are spins alone, and a site's is that within a sphere whose radius is about 0.4 of its atom's shortest bond.", "The values with spin–orbit coupling rest on a further run, with no atom moved and the spins started along c. All the others leave it out.", "Plain r²SCAN's moments in the antiferromagnetic metals that we tested were about right where the measured ones are large, but 1 to 2 μB too high where those are about 2 μB or less. Plain r²SCAN also gives moments, small or large, to many metals that have no magnetic order."], "caution": "Some of these results are doubtful; see the notes after them.", "values": {"magnetic_order": "antiferromagnetic", "kind_of_order_is_decided_in_this_method": true, "net_moment_μB_per_formula_unit": 0.0, "site_moments_μB": {"V": [0.96, -0.96]}, "with_spin_orbit": {"sizes_of_spin_moments_μB": {"V": 0.96}}, "without_it_on_the_same_k_points": {"sizes_of_spin_moments_μB": {"V": 0.99}}, "list_of_orders": [{"order": "the ground state's order (spins opposed in half of the V–V pairs at 3.86 Å, 2/3 at 4.80 Å and none at 5.48 Å)", "energy_meV_per_magnetic_atom": -15.2}, {"order": "spins opposed in all of the V–V pairs at 3.86 Å, 1/3 at 4.80 Å and none at 5.48 Å", "energy_meV_per_magnetic_atom": -13.8}, {"order": "spins opposed in all of the V–V pairs at 3.86 Å, 2/3 at 4.80 Å and none at 5.48 Å", "energy_meV_per_magnetic_atom": -12.9}, {"order": "spins opposed in none of the V–V pairs at 3.86 Å, all at 4.80 Å and none at 5.48 Å", "energy_meV_per_magnetic_atom": -11.1}, {"order": "parallel spins (0.7 μB on V)", "energy_meV_per_magnetic_atom": 0}]}, "measured": ["Measured on VPt3 (Cu3Au type, Pm-3m): saturation moment per atom 0.0253 μB (atomically ordered).", "Measured on VPt3 (Pm-3m): saturation moment per atom 0.025 μB (4.2 K, high-field magnetization to 150 kOe)."], "structure": {"origin_choice": 2, "cell": {"a": 4.451, "b": 5.488, "c": 4.809}, "sites": [["V", "2a", 0.25, 0.25, 0.1622], ["Pt", "2b", 0.25, 0.75, 0.1568], ["Pt", "4e", 0.25, 0.0011, 0.667]], "relaxed_in": "r²SCAN", "starting_structure": "a calculated one from the Alexandria database"}, "ground_state": {"method": "r²SCAN", "program": "dft", "energy_above_hull_meV_per_atom": 23}, "notes_on_the_results": {"notes": ["By their coarse meshes of k-points, the list's energies can be several meV off.", "The crystal lies 23 meV per atom above another structure of this formula, a measured one (COD 1539289) in space group Pm-3m.", "Spins are opposed in half of the V–V pairs at 3.86 Å and in all at 4.45 Å. The spins form alternating (101) layers, 3.3 Å apart.", "This is the lowest state found from 11 collinear starts. The list's distances and energies, per V, are from rougher runs with fewer k-points, on the structure relaxed from parallel spins. With the two compared states relaxed and with the full k-points, this state lies 16.1 meV per V below parallel spins. The list leaves out further states, from −6.8 up."]}}